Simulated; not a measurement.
{"formula": "Fe2P2O7", "space_group": "P-1", "property": "orbital make-up of the electronic states", "method": {"name": "r²SCAN+U (U = 2.5 eV on Fe), with Löwdin's projections of the states", "program": "our DFT code", "known_error": "In our tests on eleven compounds of Cr to Ni, VASP's U, which acts on other orbitals than our DFT code's, gave the d states 1 to 9 points more of the valence edge, in one made the lowest empty state another band's, and moved the d states' centre up by up to 0.4 eV and the anion's p down by up to 0.6 in the five where those were compared, while another choice of orbitals often changes a share by 10 to 60% of itself."}, "notes": ["Our DFT code projects the states on free atoms' orbitals, made orthogonal by Löwdin's method, and our own script averages over energy, so counts and shares are approximate.", "A shell's centre is the mean energy of the middle 80% of its filled states, over all its element's atoms, and its marks are the means around their 10% and 90% points. Its count includes its share of the bonds, so a formally empty shell has one too.", "What a shell has below the lowest energy that is counted, as in the 2s bands of N, O and F, is left out, so its count can be short.", "Energies are from the valence-band top, and states are counted down to −12 eV. A shell may have gaps between its marks, so its centre is a mean and needn't be a level. Weight in a distant band can pull a mark far out, and the centre too.", "The U lowers the filled states of the shell that it acts on and raises the empty ones, so these figures depend on its size.", "The shares of the highest filled and the lowest empty state are means over any states that are degenerate with them. Those within 0.3 eV can differ, since a flatter band nearby can outweigh that state.", "The rest of the states lies in shells that aren't named, such as most elements' outer s, or in no orbital, as between the atoms. Most metals' empty p shells aren't projected on, so their neighbours' counts and shares take in part of that weight.", "The remaining notes are on the crystal's structure and ground state.", "In our tests on oxides, the gap in r²SCAN with a U missed measured ones by 0.5 eV on average, and was about as often too wide as too narrow.", "r²SCAN+U can choose the wrong magnetic order, or give one to a crystal that really has none."], "caution": "The crystal's structure or ground state is in some doubt; see the notes after the results.", "values": {"filled_shells": {"Fe 3d": {"electrons_per_atom": 6.2, "centre_eV": -3.22, "lower_mark_eV": -6.1, "upper_mark_eV": -0.3}, "P 3p": {"electrons_per_atom": 0.9, "centre_eV": -6.87, "lower_mark_eV": -8.7, "upper_mark_eV": -3.7}, "O 2p": {"electrons_per_atom": 4.9, "centre_eV": -4.7, "lower_mark_eV": -8.0, "upper_mark_eV": -2.2}}, "shares_within_0.3_eV_of_the_valence_band_top_percent": {"Fe 3d": 92, "O 2p": 6, "the rest": 1}, "shares_within_0.3_eV_of_the_conduction_band_bottom_percent": {"Fe 3d": 92, "O 2p": 3, "P 3p": 1, "the rest": 5}, "shares_of_the_highest_filled_state_percent": {"Fe 3d": 91, "O 2p": 8, "the rest": 1}, "shares_of_the_lowest_empty_state_percent": {"Fe 3d": 83, "O 2p": 3, "P 3p": 1, "the rest": 14}}, "structure": {"cell": {"a": 4.502, "b": 5.254, "c": 5.525, "alpha": 103.67, "beta": 97.92, "gamma": 99.14}, "sites": [["Fe", "2i", 0.4825, 0.3184, 0.6994], ["P", "2i", 0.0915, 0.7843, 0.7868], ["O", "1a", 0, 0, 0], ["O", "2i", 0.2125, 0.3812, 0.3699], ["O", "2i", 0.2761, 0.9355, 0.6356], ["O", "2i", 0.2788, 0.6226, 0.9196]], "relaxed_in": "r²SCAN+U (U = 2.5 eV on Fe)", "starting_structure": "a measured one from the Crystallography Open Database"}, "ground_state": {"method": "r²SCAN+U", "program": "our DFT code", "energy_above_hull_meV_per_atom": 0, "magnetic_order": "antiferromagnetic"}, "notes_on_the_results": {"notes": ["The remaining notes are on the crystal's structure and ground state.", "The crystal's relaxation began in space group P1 with 11 atoms in the primitive cell, and ended within 0.03 Å of the higher symmetry of space group P-1.", "The electrons with a U may settle in several states, and this is the lowest that a search found in this cell."]}, "run_times": {"this_property": ["Our DFT code, r²SCAN+U single point with density of states (22 atoms, 90 k-points, 858-point k-mesh for the density of states, spin-polarised): 75 s on 16 vCPUs (AMD EPYC)."]}}